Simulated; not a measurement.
{"formula": "GdNiSb", "space_group": "F-43m", "property": "lattice thermal conductivity", "of": {"temperature_K": 600}, "method": {"name": "the phonons' Boltzmann equation with three-phonon, four-phonon and isotope scattering but none by spins, and wave-like tunnelling between branches, on forces from r²SCAN", "program": "The DFT code, phono3py 4.13 and FourPhonon 1.3, with our own scripts for the force constants", "known_error": "In our test of r²SCAN near 300 K on 44 crystals that are bonded in three dimensions, it lay typically 13% above single crystals' measured values and 50% above polycrystals', and one in ten was off by a factor of 2. None of those was a metal or a magnet, or held hydrogen."}, "notes": ["The crystal is taken as perfectly ordered, and any mixing of its elements on one kind of site, as in a solid solution, would usually lower the conductivity, and greatly if their masses differ widely.", "The conductivity is a mean over directions, for the perfect lattice as it is at 0 K, whether or not that survives to this temperature.", "The strongest bonds set the cubic forces' share, which says little of a loosely held atom.", "The carriers' medians are weighted by the heat that each mode carries, and that of the free path needn't be the product of the other two. These medians follow whichever modes still carry the heat, so more scattering can raise them.", "Branches are counted from the lowest at each wavevector.", "The phonons' mesh has 4,913 wavevectors, and a listed mode's share of the heat is that of all its equivalent wavevectors together. The modes nearest Γ also stand for the longer waves that the mesh misses, so their shares, and those of the lowest frequencies, depend on the mesh. The four-phonon rates are sampled at random, so the lifetime and share of a mode that is scattered mostly that way can be far off.", "Tunnelling between branches is in the conductivity, and is left out of the shares of the heat and of the medians.", "The heat capacity and the diffusivity too are the vibrations' alone.", "Wavevectors q are in the reciprocal axes of the conventional cell.", "The values leave out spin–orbit coupling.", "The remaining notes are on the crystal's structure and ground state.", "r²SCAN can choose the wrong magnetic order, or give one to a crystal that really has none."], "caution": "Some of these results are doubtful; see the notes after them.", "structure": {"cell": {"a": 6.374}, "sites": [["Gd", "4a", 0, 0, 0], ["Ni", "4c", 0.25, 0.25, 0.25], ["Sb", "4b", 0.5, 0.5, 0.5]], "relaxed_in": "r²SCAN", "starting_structure": "a calculated one from the Materials Project"}, "values": {"conductivity_W_per_m_K": 3.2, "isotopically_pure_conductivity_W_per_m_K": 3.2, "conductivity_in_100_nm_grains_W_per_m_K": 2.7, "frequency_below_which_heat_is_carried_in_100_nm_grains_cm-1": {"50%": 81, "90%": 137}, "percent_of_heat_by_the_lowest_three_branches_in_100_nm_grains": 85, "lattice_thermal_diffusivity_mm2_per_s": 1.7, "isochoric_heat_capacity_MJ_per_m3_K": 1.9, "heat_carriers": {"median_free_path_nm": 11, "median_speed_km_per_s": 2.4, "median_lifetime_ps": 4.6, "percent_of_heat_capacity_that_carries_half_the_heat": 3.2}, "frequency_below_which_heat_is_carried_cm-1": {"50%": 72, "90%": 135}, "percent_of_heat_by_frequency_cm-1": {"0 to 20": 4, "20 to 40": 16, "40 to 60": 20, "60 to 80": 15, "80 to 100": 15, "100 to 120": 16, "120 to 140": 8, "140 to 160": 5, "over 160": 1}, "percent_of_heat_by_branch": {"1": 18, "2": 26, "3": 43, "4": 7, "5": 3, "6": 1, "7 to 9": 1}, "modes_that_carry_the_most_heat": [{"branch": 3, "at": "q = (3/17, 1/17, 1/17)", "equivalent_wavevectors": 24, "frequency_cm-1": 46, "speed_km_per_s": 4.4, "lifetime_ps": 16, "percent_of_heat": 4.1}, {"branch": 3, "at": "q = (2/17, 2/17, 0)", "equivalent_wavevectors": 12, "frequency_cm-1": 38, "speed_km_per_s": 4.2, "lifetime_ps": 18, "percent_of_heat": 2.3}, {"branch": 3, "at": "q = (1/17, 1/17, 1/17)", "equivalent_wavevectors": 8, "frequency_cm-1": 23, "speed_km_per_s": 4.2, "lifetime_ps": 20, "percent_of_heat": 2.2}, {"branch": 3, "at": "q = (2/17, 0, 0)", "equivalent_wavevectors": 6, "frequency_cm-1": 30, "speed_km_per_s": 4.7, "lifetime_ps": 22, "percent_of_heat": 2.1}, {"branch": 2, "at": "q = (5/17, 3/17, 1/17)", "equivalent_wavevectors": 48, "frequency_cm-1": 50, "speed_km_per_s": 2.9, "lifetime_ps": 8.9, "percent_of_heat": 1.6}, {"branch": 2, "at": "q = (1/17, 1/17, 1/17)", "equivalent_wavevectors": 8, "frequency_cm-1": 15, "speed_km_per_s": 2.8, "lifetime_ps": 30, "percent_of_heat": 1.4}, {"branch": 1, "at": "q = (1/17, 1/17, 1/17)", "equivalent_wavevectors": 8, "frequency_cm-1": 15, "speed_km_per_s": 2.8, "lifetime_ps": 30, "percent_of_heat": 1.4}, {"branch": 3, "at": "q = (4/17, 2/17, 0)", "equivalent_wavevectors": 24, "frequency_cm-1": 61, "speed_km_per_s": 4.2, "lifetime_ps": 6.3, "percent_of_heat": 1.3}], "heat_capacity_weighted_anharmonic_linewidth_percent_of_frequency": 2.9, "cubic_forces_at_classical_thermal_displacements_percent_of_harmonic": 20, "four_phonon_percent_of_heat_carrying_phonons_scattering": 16, "tunnelling_percent_of_conductivity": 4}, "ground_state": {"method": "r²SCAN", "program": "dft", "energy_above_hull_meV_per_atom": 0, "magnetic_order": "antiferromagnetic"}, "notes_on_the_results": {"notes": ["The force constants were fitted to the forces in 78 randomly displaced supercells, without the long-range forces of Born charges, which couldn't be calculated.", "The forces are those of the antiferromagnetic state that was calculated, at 0 K. Its spins then have less symmetry than the crystal, so the fit averages the force constants over their domains, and misses the harmonic forces by 0.6%. Heat that the spins carry is left out, and so is their scattering of phonons. That scattering would lower the lattice's part, above all where the spins are disordered. In our test at 300 K, MnF₂, MnO and MnTe, and NiO and Fe₂O₃ with a U, came out at 0.7 to 1.4 times their measured conductivities, but Cr₂O₃ at 3.4 times.", "The conductivity would be 23% higher without four-phonon scattering, and 2% lower in the relaxation-time approximation.", "Our own correction for the longest sound waves, which phono3py's mesh samples poorly, gives 5% of the conductivity.", "The grains' walls are taken to scatter every phonon. The conductivity in grains includes 0.12 W/(m K) of tunnelling, which was calculated again with the walls' scattering added to the modes' widths.", "Tunnelling isn't calculated again for the mean values without four-phonon scattering and with one isotope of each element, but is held at 0.13 W/(m K).", "By the fitted force constants, the lowest optical mode at Γ is 156 cm⁻¹, with 53% of its kinetic energy on Sb and 41% on Ni; and the lowest mode of the waves that double the cell, at X, is 80 cm⁻¹, moving the atoms mostly across the wavevector, with 59% of its kinetic energy on Gd and 34% on Sb. A mode can be low because its atoms are heavy, so these shares needn't show which atom is held most loosely.", "A separate calculation of its harmonic spectrum, by frozen waves, found no imaginary mode at its own wavevectors.", "The remaining notes are on the crystal's structure and ground state.", "Learned potentials relaxed some other structures of this formula and put them higher, and DFT didn't calculate them, so one may still be lower.", "Without spin–orbit coupling, a narrow gap in r²SCAN of a compound of Sb, Te, Hg or Tl can be too wide as well as too narrow."]}, "run_times": {"this_property": ["Drawing of randomly displaced supercells: 1 s on 4 vCPUs (AMD EPYC).", "r²SCAN single point, 82 runs (spin-polarised): from 29 s (18 atoms, 48 k-points) to 2.2 min (30 atoms, 80 k-points) on 16 vCPUs (AMD EPYC), summing to 79 min.", "PBEsol+U single point, 3 runs (6 atoms, spin-polarised): from 7 s (64 k-points) to 29 s (864 k-points) on 4 vCPUs (AMD EPYC), summing to 51 s.", "PBEsol+U relaxation (6 atoms, 196 k-points, spin-polarised, 4 steps): 18 s on 4 vCPUs (AMD EPYC).", "PBEsol+U single point with band energies (6 atoms, 864 k-points, bands at 181 k-points, spin-polarised): 19 s on 16 vCPUs (AMD EPYC).", "PBEsol+U single point with band energies (6 atoms, 864 k-points, bands at 15 k-points, spin-polarised): 20 s on 4 vCPUs (AMD EPYC).", "phono3py and FourPhonon, phonon Boltzmann transport with three-phonon scattering and randomly sampled four-phonon processes, after a fit of force constants to given forces (3 atoms, 4,913 three-phonon q-points): 71 s on 16 vCPUs (AMD EPYC).", "Together these used 21 vCPU-hours."]}}